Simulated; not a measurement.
{"formula": "LaIr2Ge", "space_group": "I4_1/amd", "property": "Bader charges", "method": {"name": "r²SCAN, with Bader's analysis of the density", "program": "our DFT code", "known_error": "In our tests on over 100 crystals, our DFT code's and VASP's mean charges of an element differed by 0.01 e in the median, and by about 0.3 e at most, in perchlorates, where our DFT code's match a calculation with all the electrons."}, "notes": ["Sites are numbered by element in the order of the structure's list, and are given only where an element's atoms differ by 0.05 e or more.", "A Bader charge is not an oxidation state: in a salt it's usually smaller, and in an alloy it also counts how the atoms share the space.", "Our own script averages the atoms' charges, and gives any maximum of the density on a bond between two like atoms of a non-metal or metalloid to those atoms.", "Electrons between the atoms, as in an electride, count as an atom's unless the density has a maximum there.", "The values leave out spin–orbit coupling."], "structure": {"origin_choice": 2, "cell": {"a": 4.193, "c": 36.044}, "sites": [["La", "8e", 0, 0.25, 0.0498], ["Ir", "4a", 0, 0.75, 0.125], ["Ir", "4b", 0, 0.25, 0.375], ["Ir", "8e", 0, 0.25, 0.2305], ["Ge", "8e", 0, 0.25, 0.1618]], "relaxed_in": "r²SCAN", "starting_structure": "a calculated one, made by putting other elements into a structure from the Materials Project or the Crystallography Open Database and relaxing it with the learned potential PET-OMat"}, "values": {"mean_charges_e": {"La": 1.65, "Ir": -0.97, "Ge": 0.28}, "charges_of_unlike_sites_e": {"Ir1": -0.85, "Ir2": -0.84, "Ir3": -1.09}, "mean_basin_volumes_Å3": {"La": 20.2, "Ir": 22.4, "Ge": 14.2}}, "ground_state": {"method": "r²SCAN", "program": "our DFT code", "energy_above_hull_meV_per_atom": 0, "magnetic_order": "none"}, "run_times": {"this_property": ["Our DFT code, r²SCAN single point with Bader charges (16 atoms, 288 k-points): 82 s on 4 vCPUs (AMD EPYC)."]}}